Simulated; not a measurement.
{"formula": "ZnTiNb2O8", "space_group": "P2", "property": "band gap", "method": {"name": "HSE06, without phonons or spin–orbit coupling, but for the values that name the coupling", "program": "dft"}, "notes": ["HSE06's band edges were sought on its k-mesh, at points where the ground state's bands lie at or near their edges, and where its own levels pointed to a narrower gap. So a place that symmetry doesn't fix is usually taken from those bands, and is only rough.", "Coordinates of k are in the reciprocal axes of the conventional cell."], "structure": {"cell": {"a": 4.699, "b": 5.687, "c": 4.958, "beta": 91.54}, "sites": [["Zn", "1a", 0, 0, 0], ["Ti", "1c", 0.5, 0.4727, 0], ["Nb", "1b", 0, 0.6172, 0.5], ["Nb", "1d", 0.5, 0.1098, 0.5], ["O", "2e", 0.2255, 0.9125, 0.3399], ["O", "2e", 0.2428, 0.6777, 0.8198], ["O", "2e", 0.2627, 0.4213, 0.3197], ["O", "2e", 0.291, 0.2021, 0.8141]], "relaxed_in": "r²SCAN", "starting_structure": "a calculated one from the Materials Project"}, "values": {"band_gap_eV": 4.14, "gap_type": "indirect", "valence_top_at": "near k = (0.22, 0, −0.24)", "conduction_bottom_at": "near k = (0, 0.33, 0)", "least_direct_gap_eV": 4.2, "least_direct_gap_at": "near k = (0.05, 0, −0.18)", "band_gap_with_spin_orbit_eV": 4.13}, "ground_state": {"method": "r²SCAN", "program": "dft", "energy_above_hull_meV_per_atom": 23, "band_gap_eV": 2.97, "magnetic_order": "none"}, "notes_on_the_results": {"notes": ["The gap with spin–orbit coupling is HSE06's, less the 0.01 eV that the coupling takes from the gap in r²SCAN on this structure."], "on_the_method": {"known_error": "In our tests on 35 oxides of early transition metals to which it gave over 4 eV, HSE06's gap was always wider than the measured one, mostly an edge of absorption, by 1.0 eV on average."}}, "run_times": {"this_property": ["HSE06 single point with band energies (12 atoms, 72 k-points, bands at 8 k-points): 48 s on 16 vCPUs (Intel Xeon).", "r²SCAN+SOC single point with band energies (12 atoms, 72 k-points, with a search for the band edges over many further k-points): 25 s on 16 vCPUs (AMD EPYC).", "Together these used 19 vCPU-minutes.", "Of these, the runs added for a study of the band edges with spin–orbit coupling (methods run: r²SCAN+SOC) used 6.7 vCPU-minutes.", "A calculation may also rest on runs that weren't added for it."]}}